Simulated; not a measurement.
{"formula": "BiSeBr", "space_group": "Pnma", "property": "electronic permittivity and Born charges", "method": {"name": "HSE06 perturbation theory, with the ions held, on the structure from r²SCAN+rVV10", "program": "dft", "known_error": "In our tests of HSE06 on 19 crystals without moments, the electronic permittivity was typically 2% from the measured one, and at worst 35% too low."}, "notes": ["The indices and the reflectance, at normal incidence, hold well below the gap and above the vibrations, and the polarisability is by Clausius and Mossotti's relation. A single permittivity is a mean over directions, and the single index and the reflectance follow from the mean electronic permittivity. The principal indices are listed lowest first, and the birefringence is their spread.", "Tensors have x along a and y in the plane of a and b, and a Born tensor is that of the atom at its site's listed position, with a row for each direction of the field.", "The structure's stability wasn't tested in HSE06.", "The values leave out spin–orbit coupling.", "The remaining notes are on the crystal's structure and ground state.", "Without spin–orbit coupling, the gap in r²SCAN+rVV10 of a compound of Pb, Bi or Po can be far wider than the real one, as it is in PbTe and Bi₂Te₃.", "With spin–orbit coupling a gap in r²SCAN+rVV10 is usually too narrow, so it needn't be nearer the real one than the gap without."], "caution": "Some of these results are doubtful; see the notes after them.", "values": {"electronic_permittivity": 7.74, "refractive_index": 2.78, "principal_refractive_indices": [2.518, 2.749, 3.053], "birefringence": 0.534, "reflectance_below_the_gap": 0.222, "electronic_polarisability_Å3_per_formula_unit": 14.8, "electronic_permittivity_tensor": [[6.34, 0, 0], [0, 9.32, 0], [0, 0, 7.55]], "born_charges_e": [{"site": "Bi", "mean": 4.08, "tensor": [[2.66, 0, 0.33], [0, 5.74, 0], [1.02, 0, 3.84]]}, {"site": "Se", "mean": -1.8, "tensor": [[-0.96, 0, -0.04], [0, -2.71, 0], [0.64, 0, -1.73]]}, {"site": "Br", "mean": -2.28, "tensor": [[-1.7, 0, 0.7], [0, -3.03, 0], [1.1, 0, -2.11]]}]}, "structure": {"cell": {"a": 8.295, "b": 4.114, "c": 10.473}, "sites": [["Bi", "4c", 0.1305, 0.25, 0.1336], ["Se", "4c", 0.3191, 0.25, 0.4513], ["Br", "4c", 0.0204, 0.25, 0.6863]], "relaxed_in": "r²SCAN+rVV10", "starting_structure": "a calculated one from the Materials Project"}, "ground_state": {"method": "r²SCAN+rVV10", "program": "dft", "energy_above_hull_meV_per_atom": 0, "magnetic_order": "none"}, "notes_on_the_results": {"notes": ["Those differ slightly, which adds to the error of any difference between the runs, and can by itself fail a check.", "The field's first k-mesh was too coarse, so HSE06's response is from a finer one."]}, "run_times": {"this_property": ["HSE06 single point (12 atoms, 16 k-points): 16 s on 16 vCPUs (AMD EPYC).", "HSE06 DFPT permittivity and Born charges with their ground state (12 atoms, 16 k-points): 11 min on 32 vCPUs (AMD EPYC).", "r²SCAN DFPT permittivity and Born charges with their ground state (12 atoms, 16 k-points): 3.0 min on 4 vCPUs (AMD EPYC).", "r²SCAN DFPT permittivity and Born charges with their ground state (12 atoms, 40 k-points, further k-points of its own for the field's response): 27 s on 16 vCPUs (AMD EPYC).", "HSE06 DFPT permittivity and Born charges with their ground state (12 atoms, 72 k-points, further k-points of its own for the field's response): 2.4 min on 32 vCPUs (AMD EPYC).", "Together these used 7.4 vCPU-hours."]}}